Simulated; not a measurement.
{"formula": "Nb4Mo2Ga3C3", "space_group": "C2/c", "property": "electric field gradients and quadrupole couplings", "method": {"name": "r²SCAN", "program": "dft", "known_error": "In our tests on 74 crystals, 83 quadrupole couplings of various elements lay typically 10% from the measured ones, and within 25% four times in five, though small ones can be far off."}, "notes": ["The gradients are for atoms at rest. Vzz is the tensor's principal value of largest size. A coupling is the size of eQVzz/h, for the isotope's tabulated quadrupole moment Q (Stone, IAEA, INDC(NDS)-0833, 2021). A site's number counts its element's sites in the structure's order."], "values": {"sites": {"Nb1": {"Vzz_1e21_V_per_m2": 2.42, "asymmetry": 0.31, "isotope": "93Nb", "quadrupole_coupling_size_MHz": 18.7, "highest_NQR_line_MHz": 3.09}, "Nb2": {"Vzz_1e21_V_per_m2": 2.43, "asymmetry": 0.27, "isotope": "93Nb", "quadrupole_coupling_size_MHz": 18.8, "highest_NQR_line_MHz": 3.12}, "Mo": {"Vzz_1e21_V_per_m2": -1.2, "asymmetry": 0.41, "isotope": "95Mo", "quadrupole_coupling_size_MHz": 0.637, "highest_NQR_line_MHz": 0.185}, "Ga1": {"Vzz_1e21_V_per_m2": -12.6, "asymmetry": 0.2, "Vzz_axis": "at 37° to its shortest bond (to Mo)", "isotope": "69Ga", "quadrupole_coupling_size_MHz": 52.1, "highest_NQR_line_MHz": 26.2}, "Ga2": {"Vzz_1e21_V_per_m2": -12.8, "asymmetry": 0.24, "Vzz_axis": "at 36° to its shortest bond (to Mo)", "isotope": "69Ga", "quadrupole_coupling_size_MHz": 52.9, "highest_NQR_line_MHz": 26.7}, "C1": {"Vzz_1e21_V_per_m2": -0.13, "asymmetry": 0.6}, "C2": {"Vzz_1e21_V_per_m2": 0.15, "asymmetry": 0.36}}}, "structure": {"cell": {"a": 9.386, "b": 5.42, "c": 13.597, "beta": 103.36}, "sites": [["Nb", "8f", 0.1143, 0.0847, 0.0924], ["Nb", "8f", 0.2197, 0.0824, 0.4076], ["Mo", "8f", 0.0546, 0.4174, 0.9162], ["Ga", "4e", 0, 0.8892, 0.25], ["Ga", "8f", 0.1524, 0.4315, 0.2507], ["C", "4c", 0.25, 0.25, 0], ["C", "8f", 0.0844, 0.2467, 0.5]], "relaxed_in": "r²SCAN", "starting_structure": "a calculated one from the Open Quantum Materials Database"}, "ground_state": {"method": "r²SCAN", "program": "dft", "energy_above_hull_meV_per_atom": 42, "magnetic_order": "none"}, "notes_on_the_results": {"notes": ["By Löwdin's projections, Ga1's p orbital along the axis of Vzz holds 0.96 electrons, and the two across it 0.65 each on average; Ga2's p orbital along the axis of Vzz holds 0.96 electrons, and the two across it 0.64 each on average. These counts move charge from anions to cations, so they compare only between sites with like neighbours, and to about 0.03 electron. In our tests such counts followed large changes of a gradient, but not always those of about 10%.", "At Nb1, Nb2, Mo, C1 and C2, a coarser mesh of k-points may change the gradient by up to a quarter, or by 0.04 × 10²¹ V/m² where it is small."]}, "run_times": {"this_property": ["r²SCAN single point with electric field gradients, 2 runs (24 atoms): 54 s (300 k-points) and 66 s (576 k-points) on 16 vCPUs (Intel Xeon).", "r²SCAN single point (24 atoms, 300 k-points): 60 s on 16 vCPUs (Intel Xeon).", "Together these used 48 vCPU-minutes."]}}